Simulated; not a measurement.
{"formula": "Ba4Ge2Bi5", "space_group": "P2/m", "property": "plasma frequency and Fermi velocity", "method": {"name": "r²SCAN+rVV10", "program": "The DFT code and BoltzTraP2 26.3.1", "known_error": "In our tests on 28 metals, its plasma frequencies missed the measured ones by 13% in the median and were mostly too high, most of all in the magnets Fe and FeSn, at 1.7 and 2.6 times the measured."}, "notes": ["BoltzTraP2 interpolated the bands from 1083 irreducible k-points. The sums over the Fermi surface are at 300 K, without spin–orbit coupling. The plasma frequency is Drude's, unscreened. All electrons are taken to have one mean free path λ, which isn't calculated. Correlations that make electrons heavier are left out."], "values": {"plasma_frequency_eV": 3.23, "rms_fermi_velocity_1e5_m_per_s": 5.72, "resistivity_times_mean_free_path_1e-16_ohm_m2": 28.8, "lowest_plasma_frequency_eV": 2.29, "highest_plasma_frequency_eV": 4.02, "resistivity_times_mean_free_path_along_best_axis_1e-16_ohm_m2": 21.7, "resistivity_times_mean_free_path_along_worst_axis_1e-16_ohm_m2": 44.5}, "structure": {"cell": {"a": 8.042, "b": 5.051, "c": 9.662, "beta": 95.95}, "sites": [["Ba", "2m", 0.2597, 0, 0.5971], ["Ba", "2m", 0.2813, 0, 0.134], ["Ge", "2n", 0.4282, 0.5, 0.3785], ["Bi", "1b", 0, 0.5, 0], ["Bi", "2n", 0.0706, 0.5, 0.3431], ["Bi", "2n", 0.3642, 0.5, 0.8699]], "relaxed_in": "r²SCAN+rVV10", "starting_structure": "a calculated one from the Alexandria database"}, "ground_state": {"method": "r²SCAN+rVV10", "program": "dft", "energy_above_hull_meV_per_atom": 56, "magnetic_order": "none"}, "notes_on_the_results": {"notes": ["The plasma frequency is 4.02 eV at 17° from c, 3.15 at 17° from the normal to the bc plane and 2.29 along b, with a root mean square of 3.23. On their own k-mesh, these sums have 0.43 states per eV and atom at the Fermi level.", "The resistivity times λ is 21.7 × 10⁻¹⁶ Ω m² at 17° from [10−1], 28.0 at 21° from the normal to the bc plane and 44.5 along b, with a harmonic mean of 28.8."]}, "run_times": {"this_property": ["r²SCAN+rVV10 single point with band energies, 7 runs (11 atoms, 120 k-points): from 15 s (bands at 63 k-points) to 60 s (bands at 1,083 k-points) on 16 vCPUs (AMD EPYC), summing to 3.5 min.", "BoltzTraP2, band interpolation and Boltzmann transport, 4 runs (11 atoms, 6 bands): from 2 s (63 irreducible k-points) to 8 s (1,083 irreducible k-points) on 4 vCPUs (AMD EPYC), summing to 16 s.", "Together these used 56 vCPU-minutes."]}}